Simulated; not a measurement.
{"formula": "PtHg", "space_group": "P4/mmm", "property": "sound speeds, the Debye temperature, and rough estimates of the thermal conductivity", "method": {"name": "Christoffel's equation for sound, starting from the crystal as relaxed in BEEF-vdW", "program": "VASP 6.6.1", "run_in": "BEEF-vdW", "by_quantity": ["Debye temperature, longitudinal speed of sound, transverse speed of sound: BEEF-vdW, from the elastic constants"], "in_general": "The elastic constants, from strained cells in the ground state's own method, give the speeds and the Debye temperature. Cahill's model gives the conductivity of a glass, and Slack's formula a rough one for the crystal, with no scattering calculated and the anharmonicity guessed from Poisson's ratio. In our test on 51 measured crystals, with r²SCAN's elastic constants, Slack's was typically off by a factor of 2.6, either way. The ground state's own program gives the stresses. Our own scripts fit the elastic constants to them, and apply the published formulas."}, "structure": {"cell": {"a": 3.065, "c": 3.979}, "sites": [["Pt", "1a", 0, 0, 0], ["Hg", "1d", 0.5, 0.5, 0.5]], "relaxed_in": "BEEF-vdW", "starting_structure": "a measured one from the Crystallography Open Database"}, "values": {"longitudinal_sound_speed_of_a_polycrystal_in_km/s": 3.07, "shear_sound_speed_of_a_polycrystal_in_km/s": 1.35, "Debye_mean_of_the_sound_speeds_in_km/s": 1.52, "highest_sound_speed_in_any_direction_in_km/s": 3.21, "lowest_sound_speed_in_any_direction_in_km/s": 1.11, "acoustic_impedance_of_a_polycrystal_in_MRayl": 54.0, "Debye_temperature_from_the_elastic_constants_in_K": 170, "least_lattice_thermal_conductivity_at_300_K_by_Cahill's_model_in_W/(m_K)": 0.44, "lattice_thermal_conductivity_at_300_K_by_Slack's_formula_in_W/(m_K)": null}, "notes_on_the_results": {"notes": ["Sound, from the elastic constants by VASP's BEEF-vdW: in a polycrystal 3.07 km/s lengthwise and 1.35 in shear, from a bulk modulus of 123 GPa, a shear modulus of 32.0 GPa and a density of 17.58 g/cm³. Its acoustic impedance is 54.0 MRayl.", "The three waves' speeds in km/s are 3.21, 1.39 and 1.11 along a; 3.02, 1.39 and 1.39 along c. Over all directions they range from 1.11 to 3.21.", "Debye temperature: 170 K, from a mean speed of 1.52 km/s, which is over the single crystal's directions and weights the slowest waves most.", "Cahill's model gives 0.44 W/(m K) at 300 K for the conductivity that its lattice would have as a glass, which is roughly the least that it could have.", "In BEEF-vdW it is a metal, whose electrons carry and scatter heat, so Slack's estimate is left out."]}, "run_times": {"this_calculation": ["The learned potential PET-OMat, finite-difference Hessian to precondition DFT's relaxation, 4 runs (2 atoms): 1 s each on 4 vCPUs (Intel Xeon), summing to 4 s.", "VASP, BEEF-vdW relaxation in a fixed cell for the elastic constants, 4 runs (2 atoms, 15,309 k-points, 1 step): 3.1 to 29 min each on 16 vCPUs, summing to 63 min.", "Together these used 17 vCPU-hours."]}}